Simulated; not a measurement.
{"formula": "Ni5Si", "space_group": "Cmmm", "property": "magnetic ground state among collinear orders", "method": {"name": "r²SCAN", "program": "dft", "known_error": "On metals of V to Ni other than oxides and halides in our tests, it told rightly whether a magnet has a net moment or is an antiferromagnet in 82 of 96, made strong magnets' net moments 14% too large on average, and gave moments to 13 of 22 that have no magnetic order. Its competing phases and elements may have used one too. Put on one zero, their energies agreed within 0.13 meV per atom in nine of ten, but about one magnetic run in fifty ended in another state."}, "notes": ["The moments are spins alone, and a site's is that within a sphere whose radius is about 0.4 of its atom's shortest bond.", "A label such as Ni1 counts that element's sites, in the structure's order.", "Moments that are too large can reverse the polarisation's sign, as they do in iron.", "In our tests r²SCAN made most magnetic metals' net moments too large, a few by over half. A weak moment can be several times too large, and even a large one may not be real."], "caution": "Some of these results are doubtful; see the notes after them.", "structure": {"cell": {"a": 3.51, "b": 10.258, "c": 3.484}, "sites": [["Ni", "2a", 0, 0, 0], ["Ni", "4i", 0, 0.3347, 0], ["Ni", "4j", 0, 0.1631, 0.5], ["Si", "2c", 0.5, 0, 0.5]], "relaxed_in": "r²SCAN", "starting_structure": "a calculated one from the Alexandria database"}, "values": {"magnetic_order": "ferromagnetic", "kind_of_order_is_decided_in_this_method": true, "net_moment_μB_per_formula_unit": 1.87, "magnetisation_T": 0.35, "site_moments_μB": {"Ni1": 0.42, "Ni2": 0.38, "Ni3": 0.46}, "spin_polarisation_at_fermi_level_percent": -53, "list_of_orders": [{"order": "parallel spins", "energy_meV_per_magnetic_atom": 0}, {"order": "spins opposed in half of the Ni3–Ni3 pairs at 2.50 Å, none at 3.35 Å and none of the Ni1–Ni1 pairs at 3.48 Å (0.3 μB on only 3/5 of the Ni)", "energy_meV_per_magnetic_atom": 14.0}, {"order": "spins opposed in all of the Ni2–Ni2 pairs at 2.47 Å, all of the Ni3–Ni3 pairs at 2.50 Å, none at 3.35 Å and none of the Ni1–Ni1 pairs at 3.48 Å (0.2 μB on Ni)", "energy_meV_per_magnetic_atom": 15.1}]}, "ground_state": {"method": "r²SCAN", "program": "dft", "energy_above_hull_meV_per_atom": 28}, "notes_on_the_results": {"notes": ["By their coarse meshes of k-points, the list's energies can be several meV off.", "The polarisation is averaged over about 0.1 eV, and is negative since it favours the minority spin.", "DFT often gives a metal weak moments that the real one lacks, so this one's may not be real.", "This is the lowest state found from 27 collinear starts. The list's distances and energies, per Ni, are from rougher runs with fewer k-points, on the structure relaxed from parallel spins. With the two compared states relaxed and with the full k-points, the best other state lies 15.2 meV per Ni higher. The list leaves out further states, from +17.3 up."]}}